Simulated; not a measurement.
{"formula": "HfNiIrSn", "space_group": "F-43m", "property": "orbital make-up of the electronic states", "method": {"name": "r²SCAN, with Löwdin's projections of the states", "program": "our DFT code", "known_error": "In our tests on 61 crystals, our DFT code and VASP agreed within 0.05 eV on a centre and 1 point on a share nine times in ten, but another choice of orbitals often changes a share by 10 to 60% of itself, and typically moves a centre by 0.1 eV, or by 0.3 for an early metal's d and 0.7 for a metal's p."}, "notes": ["Our DFT code projects the states on free atoms' orbitals, made orthogonal by Löwdin's method, and our own script averages over energy, so counts and shares are approximate.", "A shell's centre is the mean energy of the middle 80% of its filled states, over all its element's atoms, and its marks are the means around their 10% and 90% points. Its count includes its share of the bonds, so a formally empty shell has one too.", "Energies are from the Fermi level, and states are counted down to −12 eV, or −17 for Hf 5d, Sn 5s and Sn 5p. A shell may have gaps between its marks, so its centre is a mean and needn't be a level. Weight in a distant band can pull a mark far out, and the centre too.", "Densities of states are of both spins, and are converged to about 5%, except beside narrow peaks and in dips. Those at the Fermi level are averaged over about 0.1 eV, so beside a steep edge they take in its tail.", "The rest of the states lies in shells that aren't named, such as most elements' outer s, or in no orbital, as between the atoms. Most metals' empty p shells aren't projected on, so their neighbours' counts and shares take in part of that weight.", "These states are calculated without spin–orbit coupling, which would split Hf 5d, Ir 5d and Sn 5p."], "values": {"filled_shells": {"Hf 5d": {"electrons_per_atom": 3.1, "centre_eV": -3.43, "lower_mark_eV": -6.9, "upper_mark_eV": -1.0}, "Ni 3d": {"electrons_per_atom": 9.0, "centre_eV": -1.85, "lower_mark_eV": -3.3, "upper_mark_eV": -0.6}, "Ir 5d": {"electrons_per_atom": 8.1, "centre_eV": -3.39, "lower_mark_eV": -5.3, "upper_mark_eV": -1.4}, "Sn 5s": {"electrons_per_atom": 1.3, "centre_eV": -9.15, "lower_mark_eV": -10.5, "upper_mark_eV": -4.3}, "Sn 5p": {"electrons_per_atom": 3.0, "centre_eV": -4.53, "lower_mark_eV": -6.7, "upper_mark_eV": -1.4}}, "states_at_the_fermi_level_per_eV_per_atom": 0.62, "mean_states_per_eV_per_atom_in_ranges_from_the_fermi_level": {"−1.5 to 0 eV": 0.57, "−0.3 to 0 eV": 0.72, "0 to 0.3 eV": 0.61, "0 to 1.5 eV": 0.36}, "shares_at_the_fermi_level_percent": {"Ni 3d": 39, "Hf 5d": 22, "Ir 5d": 18, "Sn 5p": 13, "Sn 5s": 2, "the rest": 6}, "states_at_the_fermi_level_per_eV_per_atom_of_its_element": {"Hf 5d": 0.55, "Ni 3d": 0.96, "Ir 5d": 0.46, "Sn 5s": 0.038, "Sn 5p": 0.33}}, "structure": {"cell": {"a": 6.389}, "sites": [["Hf", "4a", 0, 0, 0], ["Ni", "4c", 0.25, 0.25, 0.25], ["Ir", "4d", 0.75, 0.75, 0.75], ["Sn", "4b", 0.5, 0.5, 0.5]], "relaxed_in": "r²SCAN", "starting_structure": "a calculated one from the Alexandria database"}, "ground_state": {"method": "r²SCAN", "program": "our DFT code", "energy_above_hull_meV_per_atom": 125, "magnetic_order": "none"}, "notes_on_the_results": {"notes": ["Within 1.5 eV of the Fermi level the density of states, per eV and atom and averaged over about 0.1 eV, is highest (1.30) at −0.65 eV. It stays above half of that from −0.83 to −0.03 eV. Within 1.5 eV of the Fermi level it is lowest (0.059) at −1.00 eV."]}, "run_times": {"this_property": ["Our DFT code, r²SCAN single point with density of states (4 atoms, 10×10×10 k-mesh, 18×18×18 k-mesh for the density of states): 53 s on 4 vCPUs (Intel Xeon)."]}}